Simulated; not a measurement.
{"formula": "Zr3Zn3C", "space_group": "Fd-3m", "property": "surface energy and work function", "of": {"face": "(1 1 0)", "terminations": ["Zn, with 2 Zr at 0.27 Å beneath it as cut", "Zr2Zn3C, with Zn at 1.37 Å beneath it as cut"]}, "method": {"name": "r²SCAN on a slab", "program": "dft", "known_error": "In our r²SCAN tests, work functions were 0.2 eV too low on average and up to 0.7 (37 faces of 16 crystals), and five elements' mean surface energies within 21% of measurement; compounds' are untested."}, "notes": ["The surface stress is rough: in our test on one face of a metal, it went from 0.8 to 1.9 N/m with the mesh and the thickness.", "The cut breaks 19.1 Zr–Zr (3.21 to 3.29 Å), 17.2 Zr–Zn (2.94 to 3.11 Å), 13.3 Zn–Zn (2.61 to 2.75 Å) and 5.7 Zr–C (2.30 Å) bonds per nm², for the two new faces together.", "The slab's two sides differ, so its energy and stress are their means, and any pair of numbers is in the order of the terminations.", "The slab is bare and stoichiometric. A learned potential (PET-OMat) chose its cut and starting positions, from which r²SCAN relaxed it, with its middle held. A reconstruction may have been missed, and no other thickness was tried."], "values": {"mean_surface_energy_J_per_m2": 2.0, "work_function_eV": [3.65, 3.6], "mean_tensile_surface_stress_averaged_over_directions_N_per_m": 1.6, "outer_atoms_move_out_from_slab_middle_A": [{"Zn": -0.13}, {"Zn": {"least": -0.19, "greatest": -0.08}, "Zr": {"least": -0.14, "greatest": -0.01}, "C": -0.14}]}, "structure": {"origin_choice": 2, "cell": {"a": 12.182}, "sites": [["Zr", "48f", 0.4342, 0.125, 0.125], ["Zn", "16c", 0, 0, 0], ["Zn", "32e", 0.2047, 0.2047, 0.2047], ["C", "16d", 0.5, 0.5, 0.5]], "relaxed_in": "r²SCAN", "starting_structure": "a calculated one from the Materials Project", "slab": {"atoms": 84, "thickness_A": 12.9, "surface_cell": {"a": 8.61, "b": 12.18, "gamma": 90.0}}}, "ground_state": {"method": "r²SCAN", "program": "dft", "energy_above_hull_meV_per_atom": 0, "magnetic_order": "none"}, "notes_on_the_results": {"notes": ["Another cut of this face gives 1.98 J/m²."]}, "run_times": {"this_property": ["The learned potential PET-OMat, first guess at the structure, which DFT may not use (28 atoms): 11 s on 4 vCPUs (AMD EPYC).", "The learned potential PET-OMat, screening and relaxations of candidate slabs, 4 runs: from 95 s (at most 112 atoms, 1 face) to 5.3 min (at most 184 atoms, 1 face) on 16 vCPUs (AMD EPYC), summing to 13 min.", "r²SCAN relaxation in a fixed cell, 2 runs (cell with vacuum, 5 steps): 5 s (56 atoms, 25 k-points) and 8 s (84 atoms, 15 k-points) on one H100 GPU.", "r²SCAN relaxation in a fixed cell, 3 runs (cell with vacuum): from 41 s (56 atoms, 25 k-points, 5 steps) to 3.1 min (84 atoms, 15 k-points, 7 steps) on 16 vCPUs, summing to 4.8 min.", "r²SCAN single point (56 atoms, 49 k-points, cell with vacuum): 4 s on one H100 GPU.", "r²SCAN single point, 3 runs (28 atoms): from 2.0 min (539 k-points) to 5.7 min (560 k-points) on 4 vCPUs (Intel Xeon), summing to 12 min.", "r²SCAN single point, 4 runs (cell with vacuum): from 38 s (56 atoms, 49 k-points) to 3.6 min (84 atoms, 35 k-points) on 16 vCPUs, summing to 7.2 min.", "Together these used 7.5 vCPU-hours and 17 s of an H100.", "These runs were for 5 cuts of its faces together."]}}